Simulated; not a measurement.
{"material": "amorphous Si₆₅Al₂₃Ca₁₂ oxynitride with 36% N", "family": "silicate glasses and oxynitrides", "design": {"base": "Si", "second": "Ca", "second_percent": 12, "third": "Al", "third_percent": 23, "fourth": null, "fourth_percent": 0, "nitrogen": 36}, "nominal_atomic_percent": {"Al": 9.22, "Ca": 4.81, "N": 21.58, "O": 38.36, "Si": 26.04}, "method": "The learned potential PET-MAD-S 1.6 cooled 6 melts of about 97 atoms (starting temperature 3700 to 4200 K) at 82 to 92 K/ps, with its pressure corrected to DFT's, to 45% of their starting temperature, and then to 300 K in a few ps. r²SCAN+rVV10 then relaxed each glass's atoms and volume at 0 K. Springs kept the hot anions from pairing. So fast a quench leaves more disorder than a real glass has, and the composition may really crystallise or unmix. VASP then calculated the cells in r²SCAN+rVV10 at one k-point, without spin. A cell counts as relaxed if no force is over 0.15 eV/Å. A learned potential proposes how the ions follow a strain or a field, and directions in which it slides are pinned. That can leave one cell's modulus a fifth too high. The moduli are Voigt's averages, an upper bound. Neighbours are counted within 1.32 times the cation's usual distance to its three nearest anions, and their means are over the cations. The mean bond length averages each kind of bond's median. The formation energy is from the elements' crystals and molecules, whose runs had their own cutoff and k-meshes, with no correction. The electrons' responses are plain r²SCAN's. The spectrum is of independent electrons on a finer mesh, with the empty bands raised by HSE06's shift. Tauc's line is fitted where α is 30,000 to 200,000 per cm, and no gap is given where it ends well below the cells' lowest transitions. The index is at 633 nm, from ε∞ in a finite field, with that spectrum's dispersion.", "check_against_measurements": {"summary": "Against measurements on dense films and bulk glasses of oxides and oxynitrides, this method's mean error, and its root-mean-square error in a change, were: density 1% low and 5% (45 cases); Young's modulus 18% low and 21% (29 cases); index 1% high and 3% (34 cases); dielectric constant κ 3% low and 37% (76 cases); Tauc gap 13% low and 23% (31 cases, and 1 with no value). Over amorphous materials of all sorts, they were 1% high and 2% for 50 bond lengths, and 1% high and 13% for 53 coordination numbers. No formation energy or thermal conductivity was compared.", "properties": {"density": {"bar": "met", "least_change_taken_as_resolved": "12%"}, "Young's modulus": {"bar": "missed, with an error in a change of 21% (23% among films), against a bar of 11% and 64% for predicting no change", "least_change_taken_as_resolved": "26%"}, "refractive index": {"bar": "missed, with an error in a change of 4.1% among films, against a bar of 3.5% and 19% for predicting no change", "least_change_taken_as_resolved": "7%"}, "dielectric constant κ": {"bar": "missed, with an error in a change of 37% (45% among films), against a bar of 15% and 90% for predicting no change", "least_change_taken_as_resolved": "57%"}, "Tauc gap": {"bar": "missed, with an error in a change of 23%, against a bar of 9% and 39% for predicting no change", "least_change_taken_as_resolved": "26%"}, "mean bond length": {"bar": "missed, with an error in a change of 2.7% among films, against a bar of 2% and 22% for predicting no change", "least_change_taken_as_resolved": "4%"}, "mean coordination number": {"bar": "missed, with an error in a change of 13% (15% among films), against a bar of 10% and 69% for predicting no change", "least_change_taken_as_resolved": "17%"}}}, "density_g_per_cm3": {"mean": 2.78, "standard_error": 0.016, "cells": 6}, "youngs_modulus_gpa": {"mean": 128.046, "standard_error": 2.221, "cells": 6}, "refractive_index": {"mean": 1.739, "standard_error": 0.005, "cells": 4}, "static_dielectric_constant": {"mean": 7.458, "standard_error": 0.182, "cells": 4}, "tauc_gap_ev": {"mean": 5.348, "standard_error": 0.058, "cells": 4}, "mean_coordination": {"mean": 4.299, "standard_error": 0.014, "cells": 6}, "mean_bond_length_angstrom": {"mean": 1.849, "standard_error": 0.004, "cells": 6}, "formation_energy_ev_per_atom": {"mean": -2.336, "standard_error": 0.004, "cells": 6}, "reuss_lower_bound_on_youngs_modulus_gpa": 122.079, "neighbours": {"Al": {"N": {"number": 1.778, "median_distance_angstrom": 1.87}, "O": {"number": 2.296, "median_distance_angstrom": 1.784}}, "Ca": {"N": {"number": 1.571, "median_distance_angstrom": 2.492}, "O": {"number": 4.786, "median_distance_angstrom": 2.472}}, "N": {"Al": {"number": 0.762, "median_distance_angstrom": 1.87}, "Ca": {"number": 0.349, "median_distance_angstrom": 2.492}, "Si": {"number": 2.127, "median_distance_angstrom": 1.717}}, "O": {"Al": {"number": 0.554, "median_distance_angstrom": 1.784}, "Ca": {"number": 0.598, "median_distance_angstrom": 2.472}, "Si": {"number": 1.518, "median_distance_angstrom": 1.643}}, "Si": {"N": {"number": 1.763, "median_distance_angstrom": 1.717}, "O": {"number": 2.237, "median_distance_angstrom": 1.643}}}, "spectrum": {"note": "Near and below the gap it includes the defect states that so fast a quench leaves.", "photon_energy_ev": [4.3, 4.8, 5.3, 5.8, 6.3, 6.8, 7.3, 7.8, 8.3], "epsilon_2": [0.0, 0.013, 0.047, 0.135, 0.269, 0.514, 0.915, 1.391, 1.835]}, "notes_on_the_results": {"remarks": ["HSE06's highest filled and lowest empty levels at Γ, which may be a defect's, lie 4.47, 4.44, 4.59, 4.36 eV apart in the cells. It puts the six levels on each side of the gap 1.00 eV further apart, on average, than r²SCAN does.", "Tauc's line is fitted to the cells' mean r²SCAN spectrum of independent electrons, raised by that much, where α is 30,000 to 200,000 cm⁻¹. α first reaches 10,000 cm⁻¹ at 5.45 eV and 100,000 cm⁻¹ at 6.90 eV.", "The cells' own indices are 1.743, 1.732, 1.751, 1.730, and those cells' mean density is 2.790 g/cm³."]}, "run_times": ["melt and quench on the learned potential PET-MAD-S 1.6 (with VASP's single points, to correct its pressure), 6 runs (97 to 98 atoms): 6,824 to 7,928 s each on 4 vCPUs (AMD EPYC).", "r²SCAN+rVV10 relaxation in VASP, 6 runs (97 to 98 atoms): 292 to 750 s each on 16 vCPUs (AMD EPYC).", "r²SCAN response to a field in VASP, 4 runs (97 to 98 atoms): 672 to 1,378 s each on 16 vCPUs (AMD EPYC, Intel Xeon).", "r²SCAN+rVV10 force constants in VASP, 4 runs (97 to 98 atoms): 431 to 595 s each on 16 vCPUs (AMD EPYC, Intel Xeon).", "r²SCAN+rVV10 elastic constants in VASP, 6 runs (97 to 98 atoms): 663 to 1,103 s each on 16 vCPUs (AMD EPYC).", "HSE06 levels in VASP, 4 runs (97 to 98 atoms): 140 to 202 s each on 16 vCPUs (AMD EPYC).", "r²SCAN optical spectrum in VASP, 4 runs (97 to 98 atoms): 498 to 550 s each on 16 vCPUs (AMD EPYC)."]}